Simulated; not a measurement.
{"formula": "Cs3Ag2PuCl8", "space_group": "C2/m", "property": "refractive index and optical absorption", "method": {"name": "r²SCAN+rVV10 by independent particles, moved to HSE06's gap, without excitons, local fields, phonons or spin–orbit coupling", "program": "dft", "known_error": "We have no test on magnets, and in our tests on 54 other crystals with direct gaps over 1.2 eV, it missed the refractive index measured below the gap by 3% on average."}, "notes": ["Spin–orbit coupling, which is left out, splits a partly filled f shell, and may change the gap and this spectrum markedly.", "The onsets share the error of HSE06's gap. We have no test on such magnets, and in our tests on four magnetic dioxides of actinides HSE06 missed the measured gap by 0.3 eV on average.", "Coordinates of k are in the reciprocal axes of the conventional cell.", "The remaining notes are on the crystal's structure and ground state.", "A partly filled 5f shell has several states in r²SCAN, and a calculation can end in one that is up to 0.1 eV per atom above the lowest, with another gap and another ranking of the magnetic orders. An order of the 5f electrons can distort a crystal far more here than it really does: in our tests it strained a cubic one by 3.5%.", "r²SCAN puts the filled 5f levels of plutonium too high and the empty ones too low, so the real gap may be much wider than r²SCAN's, as it was by 1.5 to 2 eV in our tests of three dioxides.", "With spin–orbit coupling a gap in r²SCAN+rVV10 is usually too narrow, so it needn't be nearer the real one than the gap without.", "r²SCAN+rVV10 can choose the wrong magnetic order, or give one to a crystal that really has none."], "caution": "Some of these results are doubtful; see the notes after them.", "structure": {"cell": {"a": 12.918, "b": 7.458, "c": 9.775, "beta": 92.53}, "sites": [["Cs", "2a", 0, 0, 0], ["Cs", "4i", 0.3387, 0, 0.6287], ["Ag", "4i", 0.3261, 0, 0.174], ["Pu", "2c", 0, 0, 0.5], ["Cl", "4i", 0.1648, 0, 0.3426], ["Cl", "4i", 0.2658, 0, 0.9395], ["Cl", "8j", 0.0813, 0.2559, 0.6695]], "relaxed_in": "r²SCAN+rVV10", "starting_structure": "a calculated one from the Alexandria database"}, "values": {"refractive_index_at_long_wavelengths": 1.66, "electronic_permittivity": 2.76, "refractive_index_at_589_nm": 1.68, "refractive_index_at_589_nm_by_polarisation": {"along b": 1.67, "at 6° from a": 1.67, "nearly perpendicular to the ab plane": 1.71}, "birefringence_at_long_wavelengths": 0.038, "birefringence_at_589_nm": 0.04, "abbe_number": 43, "onset_of_direct_absorption_at_1_per_μm_eV": 4.63, "onset_above_band_gap_eV": 1.14, "onset_of_direct_absorption_at_10_per_μm_eV": 5.84, "direct_absorption_at_589_nm_per_μm": 0, "efficiency_of_an_ideal_solar_cell_0.5_μm_thick_by_direct_absorption_percent": 0.3}, "ground_state": {"method": "r²SCAN+rVV10", "program": "dft", "energy_above_hull_meV_per_atom": 79, "magnetic_order": "ferromagnetic", "kind_of_order_is_decided_in_this_method": false}, "notes_on_the_results": {"notes": ["Every transition is moved up by 2.40 eV, which makes the least direct gap 3.51 eV, as in HSE06. The band gap in HSE06 is 3.49 eV, and without phonons nothing is absorbed between the two.", "The transition across r²SCAN+rVV10's least direct gap, at the zone-boundary point k = (0, 0, 0.5), is forbidden or nearly so: its Kane energy 2|p|²/m is under 0.01 eV. No transition at that point up to 3.0 eV higher has a mean Kane energy of 1 eV.", "Direct absorption that is under 1 per μm, but can still matter in a thick piece, begins at the least direct gap of 3.51 eV.", "Some polarisation reaches 1 per μm at 3.71 eV, but from 4.25 to 4.53 eV none does, and only at 4.82 eV do they all. The first polarisation lies along b and the last along b, 0° apart. In between, the strongest absorption falls back to 0.16 per μm, at 4.15 eV.", "Up to 11 eV, the mean ε₂, smoothed by 0.1 eV, has peaks of 0.37 at 5.1 eV, 0.91 at 6.0 eV and 3.2 at 10.4 eV.", "The shift exceeds the gap that it corrects, so the strength of the absorption near the edge is uncertain. Where that absorption is strong, the index is uncertain too, even at long wavelengths. In a magnet one shift for all transitions is crude, and those within an ion's own shell, which colour many such crystals, are missing. With Pu, spin–orbit coupling could lower the edge by anything from almost nothing to about 1.2 eV, and no value from this spectrum is corrected for that. If p, d or f levels of Pu form a band edge, spin–orbit coupling mixes them, which can brighten a weak or forbidden transition, though not one that parity forbids, and can shrink the spread between polarisations. r²SCAN+rVV10 misplaces the f levels of Pu, so the transitions from or to them are unreliable.", "A weaker band lies below the main absorption, and the onset at 1 per μm may be either's.", "The remaining notes are on the crystal's structure and ground state.", "The crystal's relaxation began in space group P-3m1 with 14 atoms in the primitive cell, and didn't keep that symmetry.", "The ground state's moments on plutonium are the spins alone, without the orbital moments that spin–orbit coupling brings. The real moments on plutonium, and their order, may be quite different, or they may vanish.", "The magnetic order is undecided, since the lowest states are too close to rank with confidence."]}, "run_times": {"this_property": ["HSE06 single point with band energies, 2 runs (14 atoms, 18 k-points, bands at 6 k-points, spin-polarised): 5.4 to 8.3 min each on 16 vCPUs (AMD EPYC).", "PBEsol+U single point, 2 runs (14 atoms, 9 k-points, spin-polarised): 9 to 13 s each on 4 vCPUs (AMD EPYC).", "PBEsol+U search for the lowest filling of the orbitals (14 atoms, 9 k-points, spin-polarised, light settings): 80 s on 4 vCPUs (AMD EPYC).", "r²SCAN+rVV10 single point with independent-particle optics, 2 runs (14 atoms, 90 k-points, spin-polarised): 56 s (1 k-point for the optics, 36 empty bands) and 7.4 min (93 empty bands, k·p interpolation between the k-points) on 16 vCPUs (AMD EPYC).", "Together these used 6.0 vCPU-hours."]}}